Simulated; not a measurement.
{"formula": "Tl2CaP2O6", "space_group": "R-3m", "property": "spin–orbit splittings at the band edges", "method": {"name": "r²SCAN with spin–orbit coupling", "program": "dft", "known_error": "In our tests on 11 semiconductors with no atom heavier than tellurium, r²SCAN's split-off energies were typically 5% under the measured ones (in Carrier and Wei, arXiv:cond-mat/0403409), while its gaps are usually too narrow, and its spin splittings have had only one test against measurement (Sakano et al., arXiv:1205.3005)."}, "notes": ["The bands, and so the gap, were made self-consistent with spin–orbit coupling, with no atom moved.", "The crystal has an inversion, which with time reversal keeps every level twofold, so no band's spins are split.", "Coordinates of k are in the reciprocal axes of the conventional cell.", "The remaining notes are on the crystal's structure and ground state.", "The gap in r²SCAN is typically 20 to 30% too narrow, by our tests.", "With spin–orbit coupling a gap in r²SCAN is usually too narrow, so it needn't be nearer the real one than the gap without."], "values": {"r²SCAN_gap_without_the_coupling_eV": 3.91, "r²SCAN_gap_with_the_coupling_eV": 3.65, "valence_top_at": "zone-boundary point k = (0, 0, 1.5)", "conduction_bottom_at": "zone-boundary point k = (0, 0.5, 1)", "valence_spin_splitting_meV": 0, "valence_spin_splitting_coefficient_α_eV_Å": 0, "conduction_spin_splitting_meV": 0, "conduction_spin_splitting_coefficient_α_eV_Å": 0}, "structure": {"cell": {"a": 5.879, "c": 17.119}, "sites": [["Tl", "6c", 0, 0, 0.2269], ["Ca", "3a", 0, 0, 0], ["P", "6c", 0, 0, 0.4361], ["O", "18h", 0.1445, 0.8555, 0.5892]], "relaxed_in": "r²SCAN", "starting_structure": "a calculated one from the Alexandria database"}, "ground_state": {"method": "r²SCAN", "program": "dft", "energy_above_hull_meV_per_atom": 29, "magnetic_order": "none"}, "notes_on_the_results": {"notes": ["Without the coupling, neither edge is a threefold level that lies clear of the other bands, so no split-off energy is given."]}, "run_times": {"this_property": ["r²SCAN+SOC single point with band energies (11 atoms, 4×4×4 k-mesh, with a search for the band edges over many further k-points): 13 s on 16 vCPUs (Intel Xeon)."]}}